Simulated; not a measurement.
{"formula": "Cu3SbSe3", "space_group": "Pnma", "property": "point defect", "of": {"defect": "Sb on Se's site", "site": ["Se", "4c", 0.0089, 0.25, 0.3555]}, "method": {"name": "r²SCAN supercell at one k-point, searched from several starting structures in PBEsol, corrected for its size, and set against HSE06's band edges", "program": "VASP 6.6.1, with our DFT code for the band edges and the permittivity, and pydefect 0.10.1 for the correction"}, "notes": ["Only the nearest neighbours are listed, so longer bonds may be left out.", "The remaining notes are on the crystal's structure and ground state.", "r²SCAN puts Cu's and Ag's filled d levels too high, so such a compound's gap is typically 0.6 to 1.1 eV too narrow, and can close."], "caution": "Some of these results are doubtful; see the notes after them.", "values": {"host_band_gap_eV": 1.32, "stable_charges": [0, -1], "transition_levels": [{"charges": "0/-1", "above_valence_band_eV": 0.1, "below_conduction_band_eV": 1.21}], "formation_energy_with_fermi_level_at_valence_band_top_eV": {"0": 1.36, "-1": 1.47}, "formation_energy_with_fermi_level_in_mid_gap_eV": 0.81, "growth_for_these_energies": {"favours_the_defect": "most", "chemical_potentials_from_elements_at_0_K_eV": {"Sb": -0.05, "Se": -0.48}, "in_equilibrium_with": ["the phases into which the crystal would decompose, in its place", "elemental Cu", "solid Cu₃Se₂ from the Materials Project", "solid CuSbSe₂ from the Materials Project"]}, "unpaired_electrons": {"0": 1, "-1": 0}}, "structure": {"cell": {"a": 8.017, "b": 10.604, "c": 6.829}, "sites": [["Cu", "4c", 0.209, 0.25, 0.0532], ["Cu", "8d", 0.1034, 0.0508, 0.2269], ["Sb", "4c", 0.2472, 0.25, 0.6165], ["Se", "4c", 0.0089, 0.25, 0.3555], ["Se", "8d", 0.1576, 0.0598, 0.8449]], "relaxed_in": "r²SCAN", "starting_structure": "a measured one from the Crystallography Open Database"}, "ground_state": {"method": "r²SCAN", "program": "our DFT code", "energy_above_hull_meV_per_atom": 31, "magnetic_order": "none"}, "notes_on_the_results": {"notes": ["Charges from +3 to −1 were calculated, in a supercell of 56 atoms whose images lie 10.5 Å apart. There, at one mean-value k-point, away from Γ, VASP relaxed 16 defect structures with PBEsol, and then, with r²SCAN, the best at each charge that the defect held. A relaxation stops, often at its first step in the second functional, once it is predicted to gain under 4 meV more in the first or 8 meV in the second, and that gain is counted. One that runs out of steps may have up to 50 meV left. The size correction (after Kumagai and Oba) uses a static permittivity of 12.2 to 18.9 by axis. Of two sites it is on the one that is lowest at a charge of −1, by 0.13 eV in PBEsol. Its other charges were started only there, and on another site its levels may differ.", "Aligned by the mean electrostatic potential, HSE06's valence-band top lies 0.57 eV below r²SCAN's, and its conduction-band bottom 0.02 eV above r²SCAN's, whose gap is 0.73 eV with the supercell's settings. These values leave out spin–orbit coupling, which narrows the ground state's gap by 0.03 eV. Unless it is said below, a deep level stays put while those edges move, so its depth changes by that edge's shift.", "At a charge of 0 the hole has a wide orbital made of the band's own states, so that hole's energy is counted from the valence-band top, and moves with it from r²SCAN to HSE06.", "At a charge of −1, it has 4 Cu at 2.50 to 2.65 Å and 1 Sb at 2.77 Å, where Se had 4 Cu at 2.41 to 2.61 Å and 1 Sb at 2.61 Å. At a charge of 0, with one unpaired electron and 50% of the atoms' spin on one Sb and three Cu, it has 4 Cu at 2.53 to 2.60 Å and 1 Sb at 2.79 Å, where Se had 4 Cu at 2.41 to 2.61 Å and 1 Sb at 2.61 Å.", "These energies put the crystal 31 meV per atom above its competing phases of other formulas, so it is taken as level with them, which narrows the chemical potentials' range or fixes them.", "With the Fermi level at the valence-band top, the formation energy is 2.11 eV at a charge of +2 and 1.60 eV at +1. By these runs those charges are never stable, and in a larger cell the defect may not keep them."], "on_the_method": {"known_error": "This sort of defect wasn't checked systematically, but donors' levels deeper than 0.1 eV were 0.4 eV from measured ones on average, and anion vacancies' 0.6 eV; formation energies were 0.5 eV off for Schottky and Frenkel pairs, nearly all in halides, and a like calculation of neutral oxygen vacancies was 0.8 eV off."}}, "run_times": {"this_property": ["Our DFT code, HSE06 single point with band energies (28 atoms, 36 k-points, bands at 4 k-points): 9.9 min on 32 vCPUs (AMD EPYC).", "Our DFT code, r²SCAN single point with band energies (28 atoms, 54 k-points, bands at 4 k-points): 16 s on 16 vCPUs (AMD EPYC).", "Our DFT code, r²SCAN DFPT Γ-point phonons, permittivity and Born charges with their ground state (28 atoms, 54 k-points, further k-points of its own for the field's response): 7.7 min on 16 vCPUs (AMD EPYC).", "pydefect, finite-size charge corrections, 17 runs: 2 to 4 s each on 4 vCPUs (Intel Xeon), summing to 42 s.", "Its runs, timed or not, include those on the perfect crystal, and any on an element, but not those behind its hull of competing phases."]}}